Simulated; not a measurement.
{"formula": "Sr2Cu4GeAs3", "space_group": "P-4m2", "property": "relaxed structure and formation energy", "method": {"name": "r²SCAN", "program": "dft", "known_error": "On compounds other than oxides and halides in our tests, it missed measured formation enthalpies by 0.06 eV per atom and volumes by 1.6% on average. Its competing phases and elements may have used any of our builds. Put on one zero, their energies agreed within 0.13 meV per atom in nine of ten, but about one magnetic run in fifty ended in another state."}, "notes": ["A learned potential took the relaxation's first steps, and DFT finished it. No distortion of lower symmetry was looked for, except any that an order of spins or orbitals brings, so the crystal may be unstable against one.", "The hull is built from a list of measured and predicted phases of these elements, in the same method. Most of those were relaxed by a learned potential and then loosely by DFT, which in a few left the potential's cell as it was.", "In our tests the cohesive energies of 22 transition metals missed by 0.4 eV per atom on average, and a compound carries its elements' errors in proportion.", "The states at the Fermi level are averaged over about 0.1 eV.", "A label such as Cu1 counts that element's sites, in the structure's order.", "Our list of phases has no other structure of this formula, so none was compared."], "structure": {"cell": {"a": 4.242, "c": 10.273}, "sites": [["Sr", "2g", 0, 0.5, 0.2433], ["Cu", "1a", 0, 0, 0], ["Cu", "1b", 0.5, 0.5, 0], ["Cu", "2g", 0, 0.5, 0.6299], ["Ge", "1c", 0.5, 0.5, 0.5], ["As", "1d", 0, 0, 0.5], ["As", "2g", 0, 0.5, 0.8689]], "relaxed_in": "r²SCAN", "before_relaxation": {"source": "a calculated one from the Alexandria database", "space_group": "P-4m2", "cell": {"a": 4.279, "c": 10.362}, "sites": [["Sr", "2g", 0, 0.5, 0.2421], ["Cu", "1a", 0, 0, 0], ["Cu", "1b", 0.5, 0.5, 0], ["Cu", "2g", 0, 0.5, 0.6316], ["Ge", "1c", 0.5, 0.5, 0.5], ["As", "1d", 0, 0, 0.5], ["As", "2g", 0, 0.5, 0.8694]]}}, "values": {"formation_energy_eV_per_atom": -0.574, "energy_above_hull_meV_per_atom": 14, "cohesive_energy_eV_per_atom": 3.74, "band_gap_eV": 0.0, "states_at_fermi_level_per_eV_per_atom": 0.32, "unenhanced_sommerfeld_coefficient_mJ_per_K2_per_mol_of_atoms": 0.74, "density_g_per_cm3": 6.53, "volume_Å3_per_atom": 18.49, "magnetic_order": "none", "dimensions_of_bonding": 3, "is_polar": false, "nearest_neighbours_Å": {"Cu–As": 2.46, "Cu–Ge": 2.51, "Sr–As": 3.21}, "neighbours": {"Sr": "6 As (4 at 3.21 and 2 at 3.38 Å), 8 Cu (4 at 3.27 and 4 at 3.28 Å) and 2 Ge at 3.38 Å [SrAs₆ trigonal prism; 1 more As at 3.85 Å]", "Cu1 and Cu2": "4 As at 2.51 Å and 4 Cu at 3.00 Å [CuAs₄ tetrahedron, angles 107 to 115°]", "Cu3": "3 As (1 at 2.46 and 2 at 2.51 Å) and 2 Ge at 2.51 Å [CuAs₃, flat, with angles of 116 and 122°]", "Ge": "4 Cu at 2.51 Å, 4 As at 3.00 Å and 4 Sr at 3.38 Å", "As1": "4 Cu at 2.51 Å, 4 Ge at 3.00 Å and 4 Sr at 3.38 Å", "As2": "5 Cu (1 at 2.46 and 4 at 2.51 Å) and 4 Sr at 3.21 Å"}, "lowest_mixture_of_other_formulas": [{"formula": "SrCu2As2", "space_group": "P4/nmm", "share_of_atoms": 0.5, "formation_energy_eV_per_atom": -0.609, "structure_is_by_analogy": true}, {"formula": "SrCuAs", "space_group": "P6_3/mmc", "share_of_atoms": 0.3, "formation_energy_eV_per_atom": -0.944, "structure_is_from": "the Materials Project"}, {"formula": "Cu", "share_of_atoms": 0.1}, {"formula": "Ge", "share_of_atoms": 0.1}], "energy_above_that_mixture_meV_per_atom": 14}, "notes_on_the_results": {"notes": ["Through its 6 As, Sr shares faces with 2 Sr, edges with 2 Sr, 9 Cu and 2 Ge, and corners with 8 Sr (Sr–As–Sr 127 to 138°), 10 Cu and 4 Ge. Through their 4 As, Cu1 and Cu2 each share edges with 4 Sr and 4 Cu, and corners with 8 Sr and 8 Cu (Cu–As–Cu 115 to 122°). Through its 3 As, Cu3 shares edges with 5 Sr and 2 Ge, and corners with 2 Sr, 10 Cu (Cu–As–Cu 106 to 122°) and 4 Ge. Through its 4 As, Ge shares edges with 4 Sr, 4 Cu and 4 Ge, and corners with 8 Sr, 8 Cu and 4 Ge (Ge–As–Ge 180°).", "The formation energy is relative to fcc Sr (ferromagnetic in r²SCAN, unlike the real metal; the moments lower that metal by about 8 meV per Sr atom), fcc Cu, diamond Ge and black As (not its usual form).", "No lower state came from starting with parallel spins."]}, "run_times": {"relaxation_and_ground_state": ["The learned potential PET-MAD, first guess at the structure, which DFT may not use (10 atoms): 15 s on 4 vCPUs (AMD EPYC).", "r²SCAN single point, 5 runs (10 atoms): from 10 s (196 k-points, light settings) to 21 s (196 k-points, spin-polarised, light settings) on 4 vCPUs (AMD EPYC), summing to 81 s.", "r²SCAN relaxation (10 atoms, 196 k-points, 4 steps): 24 s on 4 vCPUs (AMD EPYC).", "r²SCAN single point with band energies (10 atoms, 256 k-points, bands at 126 k-points): 15 s on 16 vCPUs (AMD EPYC).", "Together these used 12 vCPU-minutes."]}}